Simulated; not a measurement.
{"formula": "GdPt3", "space_group": "Pm-3m", "property": "altermagnetism and spin splitting", "method": {"name": "r²SCAN", "program": "dft", "known_error": "Its classing of a given order agreed with a second analysis for all 137 antiferromagnets in our tests, so it is as sure as the calculated order and structure."}, "notes": ["In the calculated order, spins are opposed in all of the Gd–Gd pairs at 4.12 Å and in none at 5.83 Å. The real crystal's pattern can be another.", "The values leave out spin–orbit coupling.", "The remaining notes are on the crystal's structure and ground state.", "A non-collinear magnetic order, of which none was calculated, may be lower.", "r²SCAN can choose the wrong magnetic order in a metal."], "structure": {"cell": {"a": 4.119}, "sites": [["Gd", "1a", 0, 0, 0], ["Pt", "3c", 0, 0.5, 0.5]], "relaxed_in": "r²SCAN", "starting_structure": "a measured one from the Crystallography Open Database"}, "values": {"is_altermagnet": false, "largest_spin_moment_within_a_sphere_μB": 7.01}, "ground_state": {"method": "r²SCAN", "program": "dft", "energy_above_hull_meV_per_atom": 0, "magnetic_order": "antiferromagnetic"}, "notes_on_the_results": {"notes": ["It isn't an altermagnet, since a translation takes one spin's atoms to the other's, which makes the two spins' bands the same at every k-point. None of the orders that were searched is one."]}}